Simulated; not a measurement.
{"formula": "Tl3LaSm2Te6", "space_group": "C2/m", "property": "relaxed structure and formation energy", "method": {"name": "r²SCAN+rVV10", "program": "our DFT code"}, "notes": ["A learned potential took the relaxation's first steps, and DFT finished it. No distortion of lower symmetry was looked for, except any that an order of spins or orbitals brings, so the crystal may be unstable against one.", "The values with spin–orbit coupling rest on a further run, with no atom moved. All the others leave it out. In our tests on six compounds, our DFT code and VASP differed by 0.01 eV per atom on average in the coupling's effect on the formation energy.", "The hull is built from a list of measured and predicted phases of these elements, in the same method. Most of those were relaxed by a learned potential and then loosely by DFT, which in a few left the potential's cell as it was.", "A label such as Tl1 counts that element's sites, in the structure's order.", "Our list of phases has no other structure of this formula, so none was compared.", "Sm is calculated as trivalent, with its 4f electrons held in the core, so their moment and levels are left out. Its PAW file is pslibrary's, regenerated with an added f projector that was set by agreement with VASP.", "Holding 4f in the core leaves false steps in formation energy from one lanthanide to the next. The energy above the hull mostly cancels these steps. A frozen 4f shell overstates the lanthanides' contraction. In our r²SCAN tests against measured cells, insulators' volumes were typically 2% too large with Pr or Nd and 1 to 2% too small with Dy to Tm, against 0.5% too large with Y, La or Lu. Sm's empty 4f level may really lie below the conduction band, and narrow the gap.", "Without spin–orbit coupling, a narrow gap in r²SCAN+rVV10 of a compound of Sb, Te, Hg or Tl can be too wide as well as too narrow.", "Its values with spin–orbit coupling are our DFT code's without it, plus the changes that VASP finds in r²SCAN, since our DFT code can't add it with our PAW files that hold 4f electrons in the core."], "values": {"formation_energy_eV_per_atom": -1.274, "energy_above_hull_meV_per_atom": 1, "band_gap_eV": 0.87, "gap_is_direct": false, "least_direct_gap_eV": 1.52, "density_g_per_cm3": 7.03, "volume_Å3_per_atom": 35.81, "magnetic_order_without_4f_moments": "none", "formation_energy_with_spin_orbit_eV_per_atom": -1.237, "band_gap_with_spin_orbit_eV": 0.78, "least_direct_gap_with_spin_orbit_eV": 1.35, "dimensions_of_bonding": 3, "is_polar": false, "nearest_neighbours_Å": {"Sm–Te": 3.14, "La–Te": 3.21, "Tl–Te": 3.41}, "neighbours": {"Tl1": "6 Te (2 at 3.41 and 4 at 3.46 Å) [TlTe₆ octahedron, angles 81 to 99°]", "Tl2": "6 Te (2 at 3.42 and 4 at 3.46 Å) [TlTe₆ octahedron, angles 81 to 99°]", "La": "6 Te (2 at 3.21 and 4 at 3.22 Å) [LaTe₆ octahedron]", "Sm": "6 Te (2 at 3.14 and 4 at 3.15 Å) [SmTe₆ octahedron]", "Te1": "2 Sm at 3.14 Å, 1 La at 3.21 Å and 3 Tl (1 at 3.41 and 2 at 3.46 Å)", "Te2": "2 Sm at 3.15 Å, 1 La at 3.22 Å and 3 Tl (1 at 3.42 and 2 at 3.46 Å)"}, "lowest_mixture_of_other_formulas": [{"formula": "TlSmTe2", "space_group": "R-3m", "share_of_atoms": 0.667, "formation_energy_eV_per_atom": -1.253, "structure_is_from": "the Materials Project"}, {"formula": "TlLaTe2", "space_group": "R-3m", "share_of_atoms": 0.333, "formation_energy_eV_per_atom": -1.321, "structure_is_by_analogy": true}], "energy_above_that_mixture_meV_per_atom": 1}, "structure": {"cell": {"a": 7.844, "b": 13.584, "c": 8.479, "beta": 107.95}, "sites": [["Tl", "2a", 0, 0, 0], ["Tl", "4g", 0, 0.3354, 0], ["La", "2d", 0, 0.5, 0.5], ["Sm", "4h", 0, 0.167, 0.5], ["Te", "4i", 0.2328, 0, 0.7205], ["Te", "8j", 0.2446, 0.3297, 0.7228]], "relaxed_in": "r²SCAN+rVV10", "before_relaxation": {"source": "a calculated one from the Alexandria database", "space_group": "C2/m", "cell": {"a": 7.922, "b": 13.716, "c": 8.583, "beta": 107.93}, "sites": [["Tl", "2a", 0, 0, 0], ["Tl", "4g", 0, 0.3345, 0], ["La", "2d", 0, 0.5, 0.5], ["Sm", "4h", 0, 0.1668, 0.5], ["Te", "4i", 0.2329, 0, 0.7182], ["Te", "8j", 0.2432, 0.3301, 0.7197]]}}, "notes_on_the_results": {"notes": ["Through its 6 Te, each Tl shares edges with 6 Tl, 2 La and 4 Sm, and corners with 2 La and 4 Sm. Through its 6 Te, La shares edges with 6 Tl and 6 Sm, and corners with 6 Tl. Through its 6 Te, Sm shares edges with 6 Tl, 3 La and 3 Sm, and corners with 6 Tl.", "The formation energy is relative to hcp Tl, double hcp La, rhombohedral Sm and trigonal Te.", "No moments survive from a start with parallel spins.", "The band gap is indirect, from the zone-boundary point k = (0, 0, 0.5) to the zone-boundary point k = (0.5, 0.5, −0.5). The least direct gap lies at the zone-boundary point k = (0, 0, 0.5). Here k is in the reciprocal axes of the conventional cell.", "In VASP's r²SCAN, the gap with spin–orbit coupling is 0.82 eV, against 0.91 eV without it."], "on_the_method": {"known_error": "On compounds with a large volume per atom in our tests, it missed measured formation enthalpies by 0.06 eV per atom and volumes by 1.7% on average. Its competing phases and elements may have used any of our builds. Put on one zero, their energies agreed within 0.13 meV per atom in nine of ten, but about one magnetic run in fifty ended in another state."}}, "run_times": {"relaxation_and_ground_state": ["The learned potential PET-OMat, first guess at the structure, which DFT may not use (12 atoms): 12 s on 4 vCPUs (Intel Xeon).", "Our DFT code, r²SCAN+rVV10 single point (12 atoms, 3×3×3 k-mesh, spin-polarised): 43 s on 4 vCPUs (Intel Xeon).", "Our DFT code, r²SCAN+rVV10 relaxation, 2 runs (12 atoms): 10 s (3×3×3 k-mesh, 6 steps) and 18 s (100 k-points, 2 steps) on 16 vCPUs (Intel Xeon).", "Our DFT code, r²SCAN+rVV10 single point with band energies, 2 runs (12 atoms, 63 k-points): 13 s (bands at 17 k-points) and 15 s (bands at 85 k-points) on 16 vCPUs (Intel Xeon)."]}}